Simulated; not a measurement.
{"what": "the C 1s, Si 2p and O 1s XPS lines at a defect", "defect": "a dangling bond on Si, backed by two Ge and one O", "passivant": "CH₃", "place": "0.4 Å into the Si₀.₇₅Ge₀.₂₅ from interface 4, the lower (001) face of Si₀.₇₅Ge₀.₂₅ under SiO₂", "stack": "HfO₂/SiO₂ on Si₀.₇₅Ge₀.₂₅(001)", "series": ["XPS lines: one dangling bond's passivants (at H114, a dangling bond on Si, backed by two Ge and one O) in a stack of HfO₂/SiO₂ on Si₀.₇₅Ge₀.₂₅(001), by the passivant", "XPS lines: CH₃ on the dangling bonds in a stack of HfO₂/SiO₂ on Si₀.₇₅Ge₀.₂₅(001)"], "model": "The clean cell has 289 atoms and is 10.9 × 10.9 Å in the plane. It repeats 16 Å of Si₀.₇₅Ge₀.₂₅, 6 Å of amorphous SiO₂, 10 Å of amorphous HfO₂ and 6 Å of amorphous SiO₂, with no vacuum. The cell is a periodic stack of 16 Å of Si₀.₇₅Ge₀.₂₅(001), at Si's r²SCAN lattice in the plane, and 10 Å of amorphous HfO₂, of about 9.5 g/cm³, with 6 Å of amorphous SiO₂ between them on each side. The alloy is ordered, and its outermost plane on each face is all Si. The channel's two faces have 24 Si–O and 4 Si–H bonds, and 2 Si–Si between their own atoms. The film has just enough oxygen to close every shell. The learned potentials NEP89 and PET-MAD melted the film and cooled it over about 160 ps, with restraints that kept the faces' chosen bonds, the layers and a small dipole, and kept it from crystallising. It was chosen from several such quenches for a clean gap and a weak field in the channel, in r²SCAN, as HfO₂/SiO₂ on Si(001), whose elements were then changed. r²SCAN made and undid 12 defects in it, to let it settle, and relaxed its atoms and its period. A real interface has many local structures, and this is only one model.", "method": "XPS binding energies by ΔSCF in VASP 6.6.1, with plane waves to 420 eV and PAW potentials, in the screened hybrid HSE06, the meta-GGA r²SCAN and the GGA PBEsol, each self-consistent. A binding energy is the total energy with one core electron taken from one atom, less the ground state's, with the atoms held. The valence electrons relax about the hole. The hole is spherical and has no spin, and the other core electrons are frozen, so there are no multiplets, spin–orbit splittings, satellites or widths. The structures were relaxed beforehand in our DFT code's HSE06. The runs have the one k-point (¼, ¼, ¼). The electron leaves the cell, and the hole's periodic images are removed by this study's own solution of Komsa and Pasquarello's model, with the layers' calculated optical permittivities. That leaves a lone hole at its nearest interface, with the thick layer on each side going on for ever, and with any layer of under 8.5 Å between them as it is. No layer has free carriers. The defect has the lowest form that a search found near its site, from starts that were built by rule or proposed by learned potentials. It's named as it was built, and its bonds show what it became. Only a few of the added and near atoms have a hole. Most near ones were picked for a bond to an added atom or for the largest change of their potential in our DFT code, so they aren't typical. Each charge has the spin that a search for lower electronic states found in our DFT code, and keeps it with the hole. Of the charges that stayed at the defect, those given are up to three that HSE06 has lowest as the Fermi level crosses the gap of Si₀.₇₅Ge₀.₂₅, with the one at its top, and the neutral one of a bare O vacancy. None under −4 was tried, and those over +4 only for some impurities and added protons. The defect's own images are removed by that model too, with static permittivities, and its cell is lined up with the clean stack at the far atoms. The PAW files are C, Ge_d_GW, H, Hf_sv_GW, O and Si_GW. VASP's warning from BRMIX comes once, as a charged cell's run starts from neutral atoms' densities, and is harmless there. Where mixing didn't settle, a run went on by direct minimisation, and any error from FEXCP is that first try's.", "known_errors": "Against measurements, this study's HSE06 values (r²SCAN's at metals) were off on average by 0.32 eV (28.4%) in 55 shifts of atoms at interfaces or defects (with the right sign in 50 of the 51 of 0.3 eV or more), 0.33 eV (12.1%) in 16 shifts between layers (with the right sign in 16 of the 16 of 0.3 eV or more) and 0.42 eV (42% of a typical shift of 1 eV) in 38 lines counted from another element's or from a metal's Fermi level. Our marks are 25% with nine right signs in ten for each of the first two groups, and 0.5 eV for the third. By those, the first misses. Without GeO₂'s values, whose miss led us to change Ge's PAW file, the first group was 0.29 eV (26.6%) off, and the first misses. 49 more measured values have no calculated one. A measured peak's assignment to a bonding is itself often inferred, and some were measured on another shell, as Ga's and Ge's 3d. Of the shifts in the first two groups, Si's 36 were 0.20 eV (10.8%) off; O's 12 were 0.50 eV (32.1%) off. As a test of the frozen core, HSE06's shifts between gas molecules were set against all-electron ΔSCF in PySCF: C 1s was, on average over 6 shifts, 0.09 eV (2%) off, mostly too large; Si 2p was, on average over 5 shifts, 0.26 eV (12%) too large; O 1s was, on average over 15 shifts, 0.02 eV (1%) off. In r²SCAN, a cell of twice the area moved six shifts in three clean stacks by up to 0.04 eV (4% of a shift of 1 eV), and a 4 × 4 mesh of k-points by up to 0.01. A shift between two layers includes this model's interface dipole. Its error can only be judged from the band offsets, which have the functional's own error too. In our DFT code's HSE06 its barrier for holes from amorphous HfO₂ into amorphous SiO₂, as a mean over its interfaces, is 0.54 eV (53%) under the median of 2 laboratories' measurements. Over this study's defects the size checks average 0.02, 0.03 and 0.07 eV at charges 0, ±1 and ±2 (about 9, 3 and 6% of the initial-state changes), though far-reaching forms have none. At ±3 and ±4, where few have one, the correction for the defect's images averages 0.4 eV (25%). No higher charge has one, so those are the least sure. ", "notes": ["A hole and its periodic images can pull an empty level under the filled ones, and the lowest state then has electrons in that level, which sudden photoemission need not put there. Where that happened or was likely, or the run didn't settle, the value is instead that of the state which direct minimisation reaches from the ground state's orbitals, with no empty bands, of which VASP warns. That is so in r²SCAN and PBEsol for O212 in the clean stack, O247 in the clean stack and O142 in the clean stack."], "conventions": "A shift is positive where the binding energy is higher, and counts from a layer's mean line in the clean stack: Si 2p from that of the Si₀.₇₅Ge₀.₂₅ and O 1s from that of the amorphous SiO₂ between interfaces 1 and 2. A mean line is that of the layer's regular inner atoms, with their mean initial state and the mean screening of up to three of them. A shift's initial-state part is that of the core's Kohn–Sham level in the ground state, and its final-state part is the rest, which comes from how the hole is screened. Each binding energy is calculated as a difference from the same line in a gas, and put on an absolute scale by the measured C 1s at 290.91 eV in CH₄ (as given in Huang, J. Chem. Theory Comput., 20, 7990, 2024), Si 2p at 107.3 eV in SiH₄ (as given in Ozaki, arXiv:1607.05544, 2016) and O 1s at 539.9 eV in H₂O (as given in Huang, J. Chem. Theory Comput., 20, 7990, 2024). A shift uses no measured value. The valence edge of Si₀.₇₅Ge₀.₂₅ is its bulk's, at the layer's middle in the clean stack, in each functional's own bands, and a crystal's includes spin–orbit coupling. Its distance from this cell's last filled level is our DFT code's, with r²SCAN's for PBEsol. A measurement from the Fermi level is higher by that level's height over the edge. An IAO charge is an atom's charge in our DFT code's intrinsic atomic orbitals, in HSE06, without the hole. Atoms keep their numbers in the clean stack. A depth counts from the plane that divides two layers, which an interface's own atoms can lie on either side of. Interface 1 is the upper (001) face of Si₀.₇₅Ge₀.₂₅ under SiO₂. Interface 2 is the first interface of SiO₂ with HfO₂. Interface 3 is the second interface of SiO₂ with HfO₂. Interface 4 is the lower (001) face of Si₀.₇₅Ge₀.₂₅ under SiO₂. Added atoms follow the last. A change is an atom's binding energy with the defect, less its own in the clean stack. Places in Å count from the defect's centre, with z across the layers.", "mean_lines_of_the_clean_stack": [{"line": "Si 2p", "layer": "Si₀.₇₅Ge₀.₂₅", "inner_atoms": 48, "of_which_a_hole_counts_in_the_mean": 1, "shift_eV": "the zero", "Si 2p binding energy from the valence edge of Si₀.₇₅Ge₀.₂₅, eV": {"HSE06": 99.41, "r²SCAN": 99.54, "PBEsol": 99.83}, "standard_deviation_of_their_initial_state_shifts_in_PBEsol_eV": 0.08, "slope_of_the_layer's_initial_state_shifts_along_z_in_PBEsol_eV_per_nm": 0.04, "part of the line that is screening by the other layers, in the continuum model, eV": 0.02}, {"line": "Si 2p", "layer": "amorphous SiO₂ between interfaces 1 and 2", "inner_atoms": 9, "of_which_a_hole_counts_in_the_mean": 3, "shift_eV": {"HSE06": 3.74, "r²SCAN": 3.82, "PBEsol": 3.44}, "Si 2p binding energy from the valence edge of Si₀.₇₅Ge₀.₂₅, eV": {"HSE06": 103.14, "r²SCAN": 103.36, "PBEsol": 103.27}, "standard_deviation_of_their_initial_state_shifts_in_PBEsol_eV": 0.21, "slope_of_the_layer's_initial_state_shifts_along_z_in_PBEsol_eV_per_nm": -0.34, "part of the line that is screening by the other layers, in the continuum model, eV": -0.55}, {"line": "O 1s", "layer": "amorphous SiO₂ between interfaces 1 and 2", "inner_atoms": 14, "of_which_a_hole_counts_in_the_mean": 3, "shift_eV": "the zero", "O 1s binding energy from the valence edge of Si₀.₇₅Ge₀.₂₅, eV": {"HSE06": 532.23, "r²SCAN": 532.53, "PBEsol": 532.67}, "standard_deviation_of_their_initial_state_shifts_in_PBEsol_eV": 0.16, "slope_of_the_layer's_initial_state_shifts_along_z_in_PBEsol_eV_per_nm": -0.34, "part of the line that is screening by the other layers, in the continuum model, eV": -0.55}, {"line": "O 1s", "layer": "amorphous HfO₂", "inner_atoms": 27, "of_which_a_hole_counts_in_the_mean": 3, "shift_eV": {"HSE06": -1.34, "r²SCAN": -1.39, "PBEsol": -1.31}, "O 1s binding energy from the valence edge of Si₀.₇₅Ge₀.₂₅, eV": {"HSE06": 530.89, "r²SCAN": 531.14, "PBEsol": 531.36}, "standard_deviation_of_their_initial_state_shifts_in_PBEsol_eV": 0.23, "slope_of_the_layer's_initial_state_shifts_along_z_in_PBEsol_eV_per_nm": 0.02, "part of the line that is screening by the other layers, in the continuum model, eV": 0.01}, {"line": "Si 2p", "layer": "amorphous SiO₂ between interfaces 3 and 4", "inner_atoms": 8, "of_which_a_hole_counts_in_the_mean": 3, "shift_eV": {"HSE06": 3.93, "r²SCAN": 4.02, "PBEsol": 3.61}, "Si 2p binding energy from the valence edge of Si₀.₇₅Ge₀.₂₅, eV": {"HSE06": 103.34, "r²SCAN": 103.55, "PBEsol": 103.44}, "standard_deviation_of_their_initial_state_shifts_in_PBEsol_eV": 0.53, "slope_of_the_layer's_initial_state_shifts_along_z_in_PBEsol_eV_per_nm": -0.11, "part of the line that is screening by the other layers, in the continuum model, eV": -0.56}, {"line": "O 1s", "layer": "amorphous SiO₂ between interfaces 3 and 4", "inner_atoms": 16, "of_which_a_hole_counts_in_the_mean": 3, "shift_eV": {"HSE06": 0.05, "r²SCAN": 0.04, "PBEsol": 0.03}, "O 1s binding energy from the valence edge of Si₀.₇₅Ge₀.₂₅, eV": {"HSE06": 532.28, "r²SCAN": 532.57, "PBEsol": 532.7}, "standard_deviation_of_their_initial_state_shifts_in_PBEsol_eV": 0.33, "slope_of_the_layer's_initial_state_shifts_along_z_in_PBEsol_eV_per_nm": -0.11, "part of the line that is screening by the other layers, in the continuum model, eV": -0.55}], "the_same_atoms_in_the_clean_stack": [{"atom": "Si4", "place": "0.4 Å into the Si₀.₇₅Ge₀.₂₅ from interface 4", "bonds_angstrom": {"H114": 1.486, "O110": 1.632, "Ge10": 2.356, "Ge15": 2.364}, "iao_charge": 0.73, "Si 2p shift, eV": {"HSE06": 1.06, "r²SCAN": 1.12, "PBEsol": 0.95}, "parts_of_PBEsol's_shift_eV": {"initial_state": 0.4, "final_state": 0.55}}, {"atom": "O110", "place": "0.1 Å into the amorphous SiO₂ from interface 4", "bonds_angstrom": {"Si4": 1.632, "Si3": 1.632}, "bond_angles_degrees": [145], "iao_charge": -0.9, "O 1s shift, eV": {"HSE06": -1.19, "r²SCAN": -1.17, "PBEsol": -1.14}, "parts_of_PBEsol's_shift_eV": {"initial_state": -0.15, "final_state": -0.99}}], "with_the_defect": [{"charge": "0", "net_spin_moment_mu_B": 0, "Fermi levels at which our DFT code's HSE06 has it lowest of the charges that stayed at the defect, in eV over the valence edge of Si₀.₇₅Ge₀.₂₅ where that layer comes nearest, in a gap of 0.91 eV": [0.0, 0.91], "place": "1.1 Å into the amorphous SiO₂ from interface 4", "new_bonds_angstrom": {"Si4–C290": 1.86, "C290–H291": 1.09, "C290–H292": 1.09, "C290–H293": 1.09}, "atoms_with_a_hole": [{"atom": "C290", "which": "added", "place": "1.3 Å into the amorphous SiO₂ from interface 4", "bonds_angstrom": {"H291": 1.086, "H292": 1.09, "H293": 1.092, "Si4": 1.856}, "iao_charge": -0.82, "C 1s binding energy from the valence edge of Si₀.₇₅Ge₀.₂₅, eV": {"HSE06": 283.73, "r²SCAN": 283.96, "PBEsol": 284.09}}, {"atom": "Si4", "which": "bonded to the added C", "place": "0.4 Å into the Si₀.₇₅Ge₀.₂₅ from interface 4", "bonds_angstrom": {"O110": 1.629, "C290": 1.856, "Ge15": 2.369, "Ge10": 2.372}, "iao_charge": 0.93, "Si 2p shift, eV": {"HSE06": 0.97, "r²SCAN": 1.04, "PBEsol": 0.88}, "parts_of_PBEsol's_shift_eV": {"initial_state": 0.33, "final_state": 0.55}, "change_eV": {"HSE06": -0.09, "r²SCAN": -0.09, "PBEsol": -0.07}, "parts_of_PBEsol's_change_eV": {"initial_state": -0.07, "final_state": 0.0}}, {"atom": "O110", "which": "2.7 Å from the defect's centre", "place": "at interface 4", "bonds_angstrom": {"Si3": 1.623, "Si4": 1.629}, "bond_angles_degrees": [149], "iao_charge": -0.9, "O 1s shift, eV": {"HSE06": -1.3, "r²SCAN": -1.28, "PBEsol": -1.24}, "parts_of_PBEsol's_shift_eV": {"initial_state": -0.26, "final_state": -0.98}, "change_eV": {"HSE06": -0.11, "r²SCAN": -0.11, "PBEsol": -0.1}, "parts_of_PBEsol's_change_eV": {"initial_state": -0.11, "final_state": 0.01}}], "near_atoms_angstrom": {"C290": [0.06, 0.05, -0.12], "H293": [0.14, -0.89, -0.67], "H291": [1.06, 0.46, 0.01], "H292": [-0.54, 0.75, -0.71], "Si4": [-0.73, -0.37, 1.5], "O110": [-1.93, -1.42, 1.15], "O115": [2.3, 2.4, 0.31], "Ge15": [0.77, -1.54, 2.9], "O152": [0.37, 3.18, -1.24], "O155": [-2.42, -1.72, -1.91], "Ge10": [-1.93, 1.23, 2.78], "Si185": [1.98, 2.85, -1.19], "O199": [2.44, 1.68, -2.19], "O117": [2.03, -3.34, 0.22], "Si7": [2.42, -2.72, 1.68], "O108": [3.51, -1.55, 1.41], "O177": [3.41, -1.84, -1.49], "Si3": [-2.85, -2.68, 1.59], "O223": [1.35, -3.46, -2.24], "Si257": [2.65, -3.25, -1.28], "O192": [0.67, -1.71, -3.98], "Hf266": [-1.79, -1.35, -3.77], "Si5": [2.72, 3.01, 1.78], "Si228": [-0.73, 4.39, -1.36], "Si19": [-3.26, -0.18, 4.22]}, "PBEsol's initial-state changes of the near atoms' lines, with no hole, eV": {"Si4 2p": -0.07, "O110 1s": -0.11, "O115 1s": 0.03, "Ge15 2p": -0.06, "O152 1s": 0.04, "O155 1s": 0.03, "Ge10 2p": -0.01, "Si185 2p": 0.02, "O199 1s": 0.02, "O117 1s": 0.01, "Si7 2p": -0.01, "O108 1s": 0.0, "O177 1s": 0.02, "Si3 2p": -0.06, "O223 1s": 0.03, "Si257 2p": 0.01, "O192 1s": 0.01, "Hf266 4f": 0.03, "Si5 2p": 0.0, "Si228 2p": 0.03, "Si19 2p": 0.01}}], "agreement_of_the_functionals_on_the_changes": {"margin": 0.1, "all methods": {"on_each_atom's_sign": {"agree": 0, "disagree": 0, "too_close_to_tell": 2}, "on_each_pair's_order": {"agree": 0, "disagree": 0, "too_close_to_tell": 1}}, "r²SCAN against HSE06": {"on_each_atom's_sign": {"agree": 1, "disagree": 0, "too_close_to_tell": 1}, "on_each_pair's_order": {"agree": 0, "disagree": 0, "too_close_to_tell": 1}, "mean_difference": 0.0, "mean_absolute_difference_as_percent_of_the_mean_size": null, "mean_absolute_difference_in_changes_between_atoms_as_percent_of_their_mean_size": null}, "PBEsol against HSE06": {"on_each_atom's_sign": {"agree": 0, "disagree": 0, "too_close_to_tell": 2}, "on_each_pair's_order": {"agree": 0, "disagree": 0, "too_close_to_tell": 1}, "mean_difference": 0.015, "mean_absolute_difference_as_percent_of_the_mean_size": null, "mean_absolute_difference_in_changes_between_atoms_as_percent_of_their_mean_size": null}}, "median minutes for one hole on 32 CPUs, with each functional starting from the last one's orbitals": {"PBEsol": 13.1, "r²SCAN": 11.2, "HSE06": 69.9}, "run_times": ["single points of the ground state in VASP, in PBEsol, then r²SCAN, then HSE06, 2 runs (289 to 292 atoms): 5,228 to 5,301 s each on 32 vCPUs (AMD EPYC, Intel Xeon).", "single points with a core hole in VASP, in PBEsol, then r²SCAN, then HSE06, 21 runs (289 to 292 atoms): 3,686 to 10,759 s each on 32 vCPUs (AMD EPYC, Intel Xeon).", "single points with a core hole and no empty bands in VASP, from PBEsol's ground state, in PBEsol, then r²SCAN, 3 runs (289 atoms): 1,570 to 3,064 s each on 32 vCPUs (AMD EPYC, Intel Xeon)."]}